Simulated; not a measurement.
{"formula": "LaTaON2", "space_group": "Fmmm", "property": "Raman spectrum", "method": {"name": "harmonic modes at Γ, from force constants, Born charges and Raman tensors by perturbation theory in r²SCAN, with Placzek's formula for a powder's areas at 532 nm and 300 K, off resonance", "program": "The DFT code, with our own scripts for the modes, their symmetries and their areas", "known_error": "In our tests on 40 insulators, half of 110 measured Raman lines were met within 1.4%, and nine in ten within 7%; none of those crystals had an imaginary mode at Γ."}, "notes": ["Strongest means of largest area. Widths aren't calculated, and a narrow line may stand taller.", "A mode whose frequency is imaginary or zero has no Raman strength.", "Only a few kinds of bond are examined in naming a mode's motion, so it may also stretch others.", "A negative frequency is an imaginary one.", "The values leave out spin–orbit coupling."], "caution": "Some of these results are doubtful; see the notes after them.", "structure": {"cell": {"a": 7.911, "b": 8.031, "c": 8.268}, "sites": [["La", "8i", 0, 0, 0.2459], ["Ta", "8e", 0.25, 0.25, 0], ["O", "8h", 0, 0.3103, 0], ["N", "8f", 0.25, 0.25, 0.25], ["N", "8g", 0.1901, 0, 0]], "relaxed_in": "r²SCAN", "starting_structure": "a calculated one from the Materials Project"}, "values": {"lines_allowed_by_symmetry": 12, "strongest_line_cm-1": null, "strongest_line_percent_of_area": null, "strongest_line_efficiency_1e-9_per_cm_per_sr": null, "total_efficiency_1e-9_per_cm_per_sr": null, "lines": [{"frequency_cm-1": -51, "symmetry": "B3g", "area_percent_of_strongest": null, "kinetic_energy_and_motion": "N 46%, O 36%, La 18%"}, {"frequency_cm-1": 86, "symmetry": "B2g", "area_percent_of_strongest": null, "kinetic_energy_and_motion": "N 54%, La 46%"}, {"frequency_cm-1": 141, "symmetry": "Ag", "area_percent_of_strongest": null, "kinetic_energy_and_motion": "La 100%"}, {"frequency_cm-1": 146, "symmetry": "B3g", "area_percent_of_strongest": null, "kinetic_energy_and_motion": "La 81%"}, {"frequency_cm-1": 147, "symmetry": "B2g", "area_percent_of_strongest": null, "kinetic_energy_and_motion": "La 53%, N 47%"}, {"frequency_cm-1": 312, "symmetry": "Ag", "area_percent_of_strongest": null, "kinetic_energy_and_motion": "O 74%, N 26%"}, {"frequency_cm-1": 446, "symmetry": "B3g", "area_percent_of_strongest": null, "kinetic_energy_and_motion": "O 52%, N 48%"}, {"frequency_cm-1": 478, "symmetry": "Ag", "area_percent_of_strongest": null, "kinetic_energy_and_motion": "N 74%, O 26%"}, {"frequency_cm-1": 507, "symmetry": "B2g", "area_percent_of_strongest": null, "kinetic_energy_and_motion": "N 100%"}, {"frequency_cm-1": 588, "symmetry": "B1g", "area_percent_of_strongest": null, "kinetic_energy_and_motion": "N 92%; stretches Ta–N"}, {"frequency_cm-1": 612, "symmetry": "B1g", "area_percent_of_strongest": null, "kinetic_energy_and_motion": "O 74%, N 26%; stretches Ta–O"}, {"frequency_cm-1": 910, "symmetry": "B1g", "area_percent_of_strongest": null, "kinetic_energy_and_motion": "N 83%, O 17%; stretches Ta–N"}], "optical_modes_by_where_symmetry_allows_them": {"Raman": "3Ag + 3B1g + 3B2g + 3B3g", "infrared": "4B1u + 5B2u + 5B3u", "neither Raman nor infrared": "Au"}, "mean_electronic_permittivity": 10.07}, "ground_state": {"method": "r²SCAN", "program": "dft", "energy_above_hull_meV_per_atom": 50, "magnetic_order": "none"}, "notes_on_the_results": {"notes": ["By the unsettled areas, the line of largest area above 50 cm⁻¹, at 141 cm⁻¹ and of symmetry Ag, has an efficiency of 1687 × 10⁻⁹ per cm and steradian, and 37% of the area of all the lines above 50 cm⁻¹. Together, they have 4585 × 10⁻⁹ per cm and steradian.", "No strongest line or area counts as a value, since the structure is unstable as calculated.", "In the vibration at 141 cm⁻¹, with the largest move of an atom taken as 0.1 Å, the first-order changes of length include 0.00 to +0.08 Å for La–N (2.53 to 2.82 Å long, and changing most at 2.53) and −0.09 Å for La–O (2.60 Å long).", "For the three strongest lines by the unsettled areas, the sites with at least 15% of the kinetic energy are: La (100%) in the Ag line at 141 cm⁻¹; N1 (55%) and N2 (37%) in the B1g line at 588 cm⁻¹; O (74%) and N2 (26%) in the Ag line at 312 cm⁻¹. An element's sites are numbered in the structure's order.", "With a least direct gap of only 1.09 eV in r²SCAN, the Raman strengths are rough, and in our test a gap of 1.2 eV gave ZnO the wrong strongest line. They grow fast as a gap narrows, so any error in the gap shows in them, and a laser of 2.33 eV that is near the real gap, or above it, gives other strengths, by resonance.", "An imaginary frequency means that in r²SCAN the crystal would distort along that vibration. Moving the atoms along the vibration at 205i cm⁻¹ would lower the space group to Fmm2.", "An imaginary mode, B2u at 205i cm⁻¹, isn't Raman-active, and so isn't among the lines.", "Its harmonic spectrum, by frozen waves, has a mode of 206i cm⁻¹ at Γ, so the crystal may distort at 0 K, and all of this is for the undistorted structure.", "The remaining notes are on the crystal's structure and ground state.", "The crystal's relaxation began in space group C2/m with 10 atoms in the primitive cell, and ended within 0.03 Å of the higher symmetry of space group Fmmm.", "The crystal lies 50 meV per atom above another structure of this formula, one from OQMD in space group P1.", "At its size, the gap in r²SCAN is typically 20 to 40% too narrow, by our tests, and can be under half the real one."]}, "run_times": {"this_property": ["r²SCAN DFPT Γ-point phonons, permittivity and Born charges with their ground state (10 atoms, 192 k-points, 9×9×9 k-mesh for the density and further k-points of its own for the field's response): 93 s on 16 vCPUs (AMD EPYC).", "r²SCAN DFPT Raman tensors and χ⁽²⁾ with their ground state (10 atoms, 4×4×4 k-mesh, 9×9×9 k-mesh for the density and further k-points of its own for the field's response): 8.2 min on 16 vCPUs (AMD EPYC).", "Together these used 2.6 vCPU-hours."]}}